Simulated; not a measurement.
{"formula": "BaSrTi2O6", "space_group": "Fm-3m", "property": "the gap's shift by zero-point motion and by warming, and its slope", "method": {"name": "the gap with temperature, starting from the crystal as relaxed in r²SCAN", "program": "VASP 6.6.1; our DFT code; the learned potential PET-OMAD; the learned potential PET-MAD", "settings": {"functional": "r2SCAN"}, "run_in": "r²SCAN", "in_general": "Second-order perturbation theory (Allen, Heine and Cardona, non-adiabatic) shifts the ground state's band edges by PBEsol's or r²SCAN's harmonic phonons, corrected for long polar waves. Thermal expansion comes from a learned potential, which relaxes the crystal itself, and its effect from the ground state's method. Anharmonicity, spin–orbit coupling and excitons are omitted. PBE's zero-point shifts mostly lie within 25% of measured ones (Miglio and others, 2020), and slopes are usually too gentle. A run that names no functional takes r²SCAN where the tool allows that for the crystal, and otherwise PBEsol. In our tests on 15 crystals, r²SCAN's zero-point shifts were 40% over measured ones at the median. PBEsol's shifts are ABINIT's or Quantum ESPRESSO 7.5's, with our own pseudopotentials. r²SCAN's are VASP's, from displaced supercells. Our scripts join the sums and work out α, the expansion, supercells' force constants and, outside ABINIT, the longest waves.", "caveats": ["The real crystal has Ba and Sr at random. This is an ordered cubic model of it, in which they alternate."]}, "values": {"zero-point_shift_of_the_gap_with_r²SCAN's_phonons_in_meV": null, "shift_of_the_gap_at_300_K_from_the_static_crystal's_with_r²SCAN's_phonons_in_meV": null, "change_of_the_gap_with_temperature_near_300_K_with_r²SCAN's_phonons_in_meV/K": null, "change_of_the_gap_with_temperature_near_300_K_at_a_fixed_lattice_with_r²SCAN's_phonons_in_meV/K": null, "zero-point_shift_of_the_gap_at_a_fixed_lattice_with_r²SCAN's_phonons_in_meV": null, "shift_of_the_gap_at_300_K_at_a_fixed_lattice_with_r²SCAN's_phonons_in_meV": null, "band_gap_at_300_K_with_r²SCAN's_phonons_in_eV": null, "Fröhlich_coupling_α_of_the_more_strongly_coupled_carrier_with_r²SCAN's_phonons": null}, "structure": {"cell": {"a": 7.905}, "sites": [["Ba", "4a", 0, 0, 0], ["Sr", "4b", 0.5, 0.5, 0.5], ["Ti", "8c", 0.25, 0.25, 0.25], ["O", "24d", 0, 0.25, 0.25]], "relaxed_in": "r²SCAN", "starting_structure": "a guess, made by putting Sr on some of the Ba sites of a supercell of BaTiO3"}, "notes_on_the_results": {"notes": ["The gap with temperature, by the non-adiabatic theory of Allen, Heine and Cardona in VASP, with r²SCAN's electrons and harmonic phonons in the ground state's own cell: no result. In r²SCAN it has an imaginary phonon, of 2i meV, away from Γ, so there are no harmonic vibrations to average over. So soft a mode depends on the functional and the meshes, and needn't mean that the crystal distorts. That phonon's wave vector is (1, 0, 0), in the reciprocal axes of the printed cell."]}, "run_times": {"this_calculation": ["Our DFT code, r²SCAN single point (10 atoms, 5×5×5 k-mesh): 6 s on 4 vCPUs (Intel Xeon).", "Our DFT code, r²SCAN DFPT permittivity and Born charges with their ground state (10 atoms, 5×5×5 k-mesh, 5×5×5 k-mesh for the density and further k-points of its own for the field's response): 27 s on 4 vCPUs (Intel Xeon).", "The learned potential PET-OMAD, relaxation, and quasi-harmonic phonons in supercells (10-atom unit cell): 55 s on 4 vCPUs (AMD EPYC).", "The learned potential PET-MAD, relaxation, and quasi-harmonic phonons in supercells (10-atom unit cell): 98 s on 4 vCPUs (AMD EPYC)."]}}